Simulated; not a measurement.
{"material": "amorphous Al₇₆Si₂₄ oxide", "family": "silicate glasses and oxynitrides", "design": {"base": "Al", "second": "Si", "second_percent": 24, "third": null, "third_percent": 0, "fourth": null, "fourth_percent": 0, "nitrogen": 0}, "nominal_atomic_percent": {"Al": 29.01, "O": 61.83, "Si": 9.16}, "method": "One cell of this glass, which learned potentials quenched from the melt and DFT then relaxed. One cell's values scatter about the glass's. Springs kept the hot anions from pairing. So fast a quench leaves more disorder than a real glass has, and the composition may really crystallise or unmix. VASP then calculated the cells in r²SCAN+rVV10 at one k-point, without spin. A cell counts as relaxed if no force is over 0.15 eV/Å. A learned potential proposes how the ions follow a strain or a field, and directions in which it slides are pinned. That can leave one cell's modulus a fifth too high. The moduli are Voigt's averages, an upper bound. Neighbours are counted within 1.32 times the cation's usual distance to its three nearest anions, and their means are over the cations. The mean bond length averages each kind of bond's median. The formation energy is from the elements' crystals and molecules, whose runs had their own cutoff and k-meshes, with no correction. The electrons' responses are plain r²SCAN's. The spectrum is of independent electrons on a finer mesh, with the empty bands raised by HSE06's shift. Tauc's line is fitted where α is 30,000 to 200,000 per cm, and no gap is given where it ends well below the cells' lowest transitions. The index is at 633 nm, from ε∞ in a finite field, with that spectrum's dispersion.", "check_against_measurements": {"summary": "Against measurements on dense films and bulk glasses of oxides and oxynitrides, this method's mean error, and its root-mean-square error in a change, were: density 1% low and 5% (45 cases); Young's modulus 18% low and 21% (29 cases); index 1% high and 3% (34 cases); dielectric constant κ 3% low and 37% (76 cases); Tauc gap 13% low and 23% (31 cases, and 1 with no value). Over amorphous materials of all sorts, they were 1% high and 2% for 50 bond lengths, and 1% high and 13% for 53 coordination numbers. No formation energy or thermal conductivity was compared.", "properties": {"density": {"bar": "met", "least_change_taken_as_resolved": "12%"}, "Young's modulus": {"bar": "missed, with an error in a change of 21% (23% among films), against a bar of 11% and 64% for predicting no change", "least_change_taken_as_resolved": "26%"}, "refractive index": {"bar": "missed, with an error in a change of 4.1% among films, against a bar of 3.5% and 19% for predicting no change", "least_change_taken_as_resolved": "7%"}, "dielectric constant κ": {"bar": "missed, with an error in a change of 37% (45% among films), against a bar of 15% and 90% for predicting no change", "least_change_taken_as_resolved": "57%"}, "Tauc gap": {"bar": "missed, with an error in a change of 23%, against a bar of 9% and 39% for predicting no change", "least_change_taken_as_resolved": "26%"}, "mean bond length": {"bar": "missed, with an error in a change of 2.7% among films, against a bar of 2% and 22% for predicting no change", "least_change_taken_as_resolved": "4%"}, "mean coordination number": {"bar": "missed, with an error in a change of 13% (15% among films), against a bar of 10% and 69% for predicting no change", "least_change_taken_as_resolved": "17%"}}}, "atoms_in_the_cell": {"Al": 28, "O": 60, "Si": 9}, "density_g_per_cm3": 3.198, "youngs_modulus_gpa": 169.018, "mean_coordination": 4.595, "mean_bond_length_angstrom": 1.789, "formation_energy_ev_per_atom": -3.156, "static_dielectric_constant": 8.539, "refractive_index": 1.673, "tauc_gap_ev": 5.673, "bulk_modulus_gpa": 129.761, "shear_modulus_gpa": 65.873, "electronic_dielectric_constant": 2.76, "hse06_gap_between_levels_at_gamma_ev": 5.184, "failures": [], "structure_from_the_learned_potential": {"cubic_cell_side_angstrom": 10.086, "positions_angstrom": {"Al": [[1.609, 9.833, 7.128], [8.642, 8.498, 7.361], [7.174, 0.573, 2.235], [8.043, 8.028, 0.302], [5.858, 7.709, 2.482], [0.451, 3.692, 4.801], [6.473, 5.288, 4.72], [6.895, 6.27, 7.874], [3.931, 7.73, 6.36], [3.715, 8.772, 0.379], [6.344, 0.401, 9.743], [2.715, 1.409, 5.17], [8.226, 3.665, 6.614], [9.938, 4.795, 1.666], [0.594, 9.312, 9.793], [8.191, 2.999, 3.371], [7.466, 8.402, 4.582], [10.085, 8.168, 2.547], [0.711, 3.829, 8.186], [3.682, 2.096, 8.174], [2.134, 5.706, 9.781], [2.372, 3.057, 0.478], [8.964, 1.445, 8.791], [1.48, 6.587, 6.784], [9.131, 6.592, 5.374], [7.763, 3.657, 9.606], [6.852, 5.265, 1.655], [3.545, 3.706, 3.76]], "O": [[9.963, 7.304, 6.75], [6.711, 9.217, 3.17], [7.342, 9.763, 8.0], [5.671, 6.169, 9.145], [7.634, 4.587, 8.058], [6.389, 6.927, 4.018], [9.845, 8.091, 0.667], [8.519, 9.722, 5.514], [8.646, 1.822, 2.05], [5.833, 1.285, 1.281], [0.058, 3.89, 6.542], [6.117, 3.841, 0.591], [3.923, 2.191, 10.01], [2.075, 3.021, 4.656], [6.706, 3.063, 5.8], [4.08, 8.578, 2.197], [1.994, 2.773, 8.746], [0.902, 5.854, 4.987], [4.026, 7.981, 4.676], [5.158, 8.504, 7.231], [3.987, 3.166, 2.145], [0.421, 6.334, 2.351], [1.289, 5.575, 8.27], [1.79, 7.885, 3.395], [9.268, 2.262, 4.679], [2.68, 5.19, 3.161], [5.312, 9.052, 10.007], [3.567, 4.681, 9.971], [7.394, 1.908, 9.413], [3.272, 7.035, 0.043], [2.288, 9.477, 9.782], [7.644, 9.702, 0.72], [0.047, 9.556, 8.079], [2.291, 8.233, 6.879], [9.04, 7.688, 3.945], [0.161, 9.926, 2.514], [2.942, 0.943, 6.933], [7.0, 4.378, 3.19], [1.323, 2.163, 1.627], [8.803, 1.776, 7.041], [5.815, 5.716, 6.524], [3.289, 6.034, 6.592], [4.669, 4.665, 4.777], [9.74, 4.031, 3.22], [1.222, 4.548, 0.619], [9.478, 3.159, 9.108], [2.8, 0.163, 3.96], [4.366, 2.159, 4.681], [7.324, 7.047, 1.539], [4.15, 3.548, 7.252], [9.938, 0.772, 0.068], [6.848, 1.736, 3.662], [5.945, 0.424, 5.757], [7.625, 7.515, 6.205], [5.151, 6.083, 1.676], [5.203, 0.965, 8.255], [8.049, 7.409, 8.738], [0.85, 0.638, 5.767], [8.212, 5.072, 5.389], [8.398, 4.729, 0.854]], "Si": [[3.213, 8.788, 3.583], [4.436, 4.843, 6.407], [5.871, 9.936, 7.271], [1.58, 6.229, 3.507], [5.033, 2.667, 1.031], [5.931, 1.873, 5.013], [0.053, 1.198, 1.658], [9.35, 0.987, 5.701], [4.579, 5.926, 0.157]]}}, "structure_relaxed_by_dft": {"cubic_cell_side_angstrom": 10.073, "positions_angstrom": {"Al": [[1.607, 9.81, 7.103], [8.642, 8.489, 7.346], [7.168, 0.575, 2.234], [8.03, 8.023, 0.298], [5.847, 7.701, 2.482], [0.444, 3.715, 4.799], [6.462, 5.279, 4.708], [6.886, 6.273, 7.857], [3.932, 7.7, 6.362], [3.721, 8.766, 0.387], [6.339, 0.402, 9.735], [2.699, 1.409, 5.159], [8.215, 3.658, 6.603], [9.917, 4.795, 1.658], [0.601, 9.301, 9.775], [8.179, 3.0, 3.371], [7.455, 8.386, 4.578], [10.063, 8.155, 2.542], [0.705, 3.826, 8.181], [3.673, 2.081, 8.165], [2.12, 5.709, 9.782], [2.37, 3.054, 0.466], [8.941, 1.457, 8.789], [1.479, 6.57, 6.782], [9.117, 6.575, 5.365], [7.745, 3.662, 9.589], [6.839, 5.264, 1.652], [3.537, 3.697, 3.755]], "O": [[9.954, 7.292, 6.733], [6.706, 9.206, 3.167], [7.345, 9.756, 7.99], [5.658, 6.163, 9.124], [7.62, 4.588, 8.041], [6.382, 6.917, 4.013], [9.832, 8.085, 0.662], [8.505, 9.705, 5.513], [8.637, 1.826, 2.048], [5.824, 1.284, 1.286], [0.055, 3.889, 6.541], [6.103, 3.847, 0.582], [3.92, 2.192, 9.991], [2.064, 3.024, 4.654], [6.697, 3.054, 5.798], [4.084, 8.56, 2.199], [1.987, 2.763, 8.725], [0.896, 5.831, 4.974], [4.019, 7.969, 4.681], [5.167, 8.475, 7.222], [3.983, 3.165, 2.145], [0.419, 6.329, 2.338], [1.287, 5.566, 8.265], [1.79, 7.878, 3.388], [9.246, 2.274, 4.684], [2.689, 5.188, 3.156], [5.323, 9.032, 10.005], [3.548, 4.675, 9.967], [7.368, 1.915, 9.402], [3.268, 7.033, 0.044], [2.293, 9.479, 9.794], [7.644, 9.698, 0.723], [0.06, 9.528, 8.06], [2.297, 8.211, 6.88], [9.03, 7.675, 3.942], [0.161, 9.911, 2.507], [2.936, 0.938, 6.92], [6.986, 4.368, 3.182], [1.336, 2.154, 1.622], [8.798, 1.771, 7.041], [5.806, 5.712, 6.509], [3.275, 6.007, 6.575], [4.668, 4.65, 4.767], [9.729, 4.027, 3.208], [1.209, 4.536, 0.614], [9.46, 3.162, 9.105], [2.799, 0.171, 3.943], [4.353, 2.154, 4.674], [7.308, 7.042, 1.529], [4.159, 3.529, 7.248], [9.926, 0.774, 0.06], [6.843, 1.733, 3.658], [5.932, 0.418, 5.75], [7.615, 7.496, 6.202], [5.14, 6.074, 1.677], [5.191, 0.952, 8.251], [8.04, 7.402, 8.725], [0.852, 0.634, 5.747], [8.202, 5.057, 5.369], [8.38, 4.734, 0.846]], "Si": [[3.212, 8.777, 3.583], [4.434, 4.825, 6.4], [5.868, 9.915, 7.265], [1.581, 6.222, 3.496], [5.026, 2.667, 1.031], [5.919, 1.867, 5.006], [0.055, 1.2, 1.653], [9.335, 0.988, 5.695], [4.572, 5.915, 0.155]]}}, "run_times": ["melt and quench on the learned potential PET-MAD-S 1.6 (with VASP's single points, to correct its pressure), 4 runs (97 atoms): 5,185 to 6,052 s each on 4 vCPUs (AMD EPYC).", "r²SCAN+rVV10 relaxation in VASP, 6 runs (97 to 102 atoms): 172 to 378 s each on 16 vCPUs (AMD EPYC, Intel Xeon).", "r²SCAN response to a field in VASP, 4 runs (97 to 102 atoms): 363 to 684 s each on 16 vCPUs (AMD EPYC, Intel Xeon).", "r²SCAN+rVV10 force constants in VASP, 4 runs (97 to 102 atoms): 309 to 404 s each on 16 vCPUs (AMD EPYC, Intel Xeon).", "r²SCAN+rVV10 elastic constants in VASP, 6 runs (97 to 102 atoms): 539 to 933 s each on 16 vCPUs (AMD EPYC, Intel Xeon).", "HSE06 levels in VASP, 4 runs (97 to 102 atoms): 87 to 119 s each on 16 vCPUs (AMD EPYC, Intel Xeon).", "r²SCAN optical spectrum in VASP, 4 runs (97 to 102 atoms): 285 to 471 s each on 16 vCPUs (AMD EPYC, Intel Xeon).", "melt and quench on the learned potential PET-MAD-S 1.6, 2 runs (102 atoms): 2,827 to 3,025 s each on 4 vCPUs (Intel Xeon)."]}